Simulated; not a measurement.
{"formula": "TaNb14Ru", "space_group": "P4/mmm", "property": "orbital make-up of the electronic states", "method": {"name": "r²SCAN, with Löwdin's projections of the states", "program": "our DFT code", "known_error": "In our tests on 61 crystals, our DFT code and VASP agreed within 0.05 eV on a centre and 1 point on a share nine times in ten, but another choice of orbitals often changes a share by 10 to 60% of itself, and typically moves a centre by 0.1 eV, or by 0.3 for an early metal's d and 0.7 for a metal's p."}, "notes": ["Our DFT code projects the states on free atoms' orbitals, made orthogonal by Löwdin's method, and our own script averages over energy, so counts and shares are approximate.", "A shell's centre is the mean energy of the middle 80% of its filled states, over all its element's atoms, and its marks are the means around their 10% and 90% points. Its count includes its share of the bonds, so a formally empty shell has one too.", "Energies are from the Fermi level, and states are counted down to −12 eV, or −17 for Ta 5d and Nb 4d. A shell may have gaps between its marks, so its centre is a mean and needn't be a level. Weight in a distant band can pull a mark far out, and the centre too.", "Densities of states are of both spins, and are converged to about 5%, except beside narrow peaks and in dips. Those at the Fermi level are averaged over about 0.1 eV, so beside a steep edge they take in its tail.", "The rest of the states lies in shells that aren't named, such as most elements' outer s, or in no orbital, as between the atoms. Most metals' empty p shells aren't projected on, so their neighbours' counts and shares take in part of that weight.", "These states are calculated without spin–orbit coupling, which would split Ta 5d."], "values": {"filled_shells": {"Ta 5d": {"electrons_per_atom": 3.9, "centre_eV": -1.69, "lower_mark_eV": -3.3, "upper_mark_eV": -0.3}, "Nb 4d": {"electrons_per_atom": 4.2, "centre_eV": -1.72, "lower_mark_eV": -3.5, "upper_mark_eV": -0.3}, "Ru 4d": {"electrons_per_atom": 7.2, "centre_eV": -2.59, "lower_mark_eV": -3.7, "upper_mark_eV": -0.9}}, "states_at_the_fermi_level_per_eV_per_atom": 1.18, "mean_states_per_eV_per_atom_in_ranges_from_the_fermi_level": {"−1.5 to 0 eV": 1.42, "−0.3 to 0 eV": 1.54, "0 to 0.3 eV": 0.91, "0 to 1.5 eV": 0.63}, "shares_at_the_fermi_level_percent": {"Nb 4d": 77, "Ta 5d": 6, "Ru 4d": 3, "the rest": 14}, "states_at_the_fermi_level_per_eV_per_atom_of_its_element": {"Ta 5d": 1.13, "Nb 4d": 1.04, "Ru 4d": 0.55}}, "structure": {"cell": {"a": 6.569, "c": 6.553}, "sites": [["Ta", "1a", 0, 0, 0], ["Nb", "1b", 0, 0, 0.5], ["Nb", "1d", 0.5, 0.5, 0.5], ["Nb", "2e", 0, 0.5, 0.5], ["Nb", "2f", 0, 0.5, 0], ["Nb", "8r", 0.2536, 0.2536, 0.2468], ["Ru", "1c", 0.5, 0.5, 0]], "relaxed_in": "r²SCAN", "starting_structure": "a calculated one from the Alexandria database"}, "ground_state": {"method": "r²SCAN", "program": "our DFT code", "energy_above_hull_meV_per_atom": 7, "magnetic_order": "none"}, "notes_on_the_results": {"notes": ["Within 1.5 eV of the Fermi level the density of states, per eV and atom and averaged over about 0.1 eV, is highest (1.67) at −0.30 eV. It stays above half of that from −2.12 to +0.23 eV, which reaches beyond those 1.5 eV. Within 1.5 eV of the Fermi level it is lowest (0.41) at +0.85 eV."]}, "run_times": {"this_property": ["Our DFT code, r²SCAN single point with density of states (16 atoms, 6×6×6 k-mesh, 10×10×10 k-mesh for the density of states): 35 s on 16 vCPUs (AMD EPYC)."]}}